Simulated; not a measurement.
{"formula": "HgCd5O6", "space_group": "C2/m", "property": "dielectric response", "method": {"name": "r²SCAN perturbation theory, at 0 K", "program": "dft", "known_error": "In our tests against measurements, in r²SCAN, electronic permittivities were typically 5% off (81 crystals)."}, "notes": ["HSE06, or a U, can also open a gap in a crystal that is really a metal, and an insulator's response then doesn't apply to it.", "The remaining notes are on the crystal's structure and ground state.", "The ground state's two gaps alone don't show whether spin–orbit coupling has inverted the bands."], "caution": "The crystal's structure or ground state is in some doubt; see the notes after the results.", "values": {"static_permittivity": null, "electronic_permittivity": null, "ionic_permittivity": null, "refractive_index": null, "principal_refractive_indices": null, "birefringence": null, "reflectance_below_the_gap": null, "electronic_polarisability_Å3_per_formula_unit": null, "static_permittivity_tensor": null, "electronic_permittivity_tensor": null, "born_charges_e": null, "infrared_active_frequencies_cm-1": null, "permittivity_that_each_adds": null, "other_optical_frequencies_cm-1": null, "highest_polar_longitudinal_frequency_cm-1": null}, "structure": {"cell": {"a": 5.806, "b": 10.029, "c": 5.804, "beta": 109.77}, "sites": [["Hg", "2a", 0, 0, 0], ["Cd", "2d", 0, 0.5, 0.5], ["Cd", "4g", 0, 0.3333, 0], ["Cd", "4h", 0, 0.1654, 0.5], ["O", "4i", 0.2579, 0, 0.7418], ["O", "8j", 0.2459, 0.3292, 0.7474]], "relaxed_in": "r²SCAN", "starting_structure": "a calculated one from the Alexandria database"}, "ground_state": {"method": "r²SCAN", "program": "dft", "energy_above_hull_meV_per_atom": 39, "magnetic_order": "none"}, "notes_on_the_results": {"notes": ["No permittivity is given. In r²SCAN the crystal has no gap, so it screens a steady field completely.", "The crystal has no gap in r²SCAN, and a separate run found one of 0.27 eV in HSE06. Band gap in HSE06, with spin–orbit coupling: 0.24 eV, against 0.27 eV without it. With it the least direct gap is 0.30 eV.", "The remaining notes are on the crystal's structure and ground state.", "The ground state's bands, in r²SCAN, touch or overlap only slightly, and that functional can close a real gap."]}}